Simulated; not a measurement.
{"formula": "MnGeN2", "space_group": "Pna2_1", "property": "Bader charges", "method": {"name": "r²SCAN, with Bader's analysis of the density", "program": "our DFT code", "known_error": "In our tests on over 100 crystals, our DFT code's and VASP's mean charges of an element differed by 0.01 e in the median, and by about 0.3 e at most, in perchlorates, where our DFT code's match a calculation with all the electrons."}, "notes": ["A Bader charge is not an oxidation state: in a salt it's usually smaller, and in an alloy it also counts how the atoms share the space.", "Our own script averages the atoms' charges, and gives any maximum of the density on a bond between two like atoms of a non-metal or metalloid to those atoms.", "The remaining notes are on the crystal's structure and ground state.", "A real form can lie above another if it is made at high pressure or temperature. DFT can also misrank two forms, as r²SCAN puts rutile above anatase, and hcp Co above bcc.", "r²SCAN can choose the wrong magnetic order, or give one to a crystal that really has none."], "caution": "The crystal's structure or ground state is in some doubt; see the notes after the results.", "structure": {"cell": {"a": 5.451, "b": 6.61, "c": 5.256}, "sites": [["Mn", "4a", 0.0781, 0.125, 0], ["Ge", "4a", 0.0722, 0.625, 0.0008], ["N", "4a", 0.0625, 0.6048, 0.355], ["N", "4a", 0.1018, 0.1459, 0.3978]], "relaxed_in": "r²SCAN", "starting_structure": "a calculated one from the Materials Project"}, "values": {"mean_charges_e": {"Mn": 1.31, "Ge": 2.07, "N": -1.69}, "mean_basin_volumes_Å3": {"Mn": 11.4, "Ge": 8.7, "N": 13.7}}, "ground_state": {"method": "r²SCAN", "program": "our DFT code", "energy_above_hull_meV_per_atom": 7, "magnetic_order": "antiferromagnetic"}, "notes_on_the_results": {"notes": ["The remaining notes are on the crystal's structure and ground state.", "The crystal lies 7 meV per atom above another structure of this formula, one from our own calculations in space group I-42d.", "Without a U, the gap in r²SCAN of a compound with moments on an open d shell can be several times too narrow."]}, "run_times": {"this_property": ["Our DFT code, r²SCAN single point with Bader charges (16 atoms, 200 k-points, spin-polarised): 36 s on 16 vCPUs (AMD EPYC)."]}}